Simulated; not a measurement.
{"material": "amorphous SiO₂/largely crystalline HfO₂ with an oxide layer of 50% Ca and 50% Pr", "family": "dipole layers between amorphous silica and largely crystalline hafnia", "design": {"dopant": "Pr", "codopant": "Ca", "share": 50}, "added_cations_1e14_per_cm2": {"Ca": 3.63, "Pr": 3.63}, "method": "Learned potentials made this structure. NEP89 quenched the two films, and PET-MAD relaxed them, and then, with every mass set to 25 u, melted the middle of the stack at 5000 K, held it at 3200 K for 4.5 ps, cooled it to 1400 K in 9 ps and then to 100 K, and relaxed it. r²SCAN in our DFT code at 500 eV (PAW, Γ point, dipole correction) then relaxed it for up to 12 steps, towards 0.12 eV/Å. Atoms tagged 0 stayed where the potentials put them, and those tagged 2 moved as one body. The undoped stacks' and crystalline oxides' values were calculated beforehand in our DFT code, with the same PAW files. A threshold shift is the vacuum step of a blank, which is the same stack with a layer of HfO₂, less this stack's. The learned potential is poor for open 4f shells, so it melted La in place of Pr, and only the DFT relaxation tells the two apart. There Pr is trivalent, with its 4f electrons held in the core, so their levels are left out of the gap.", "check_against_measurements": "This method missed its check: for six elements, differences between mean shifts were 0.32 V off, where 0.25 was allowed and predicting no change gives 0.44. That supports a large change's direction, and not its size. The other quantities are unchecked. No measured shift was compared for Ca. No measured shift was compared for Pr.", "limits": "There is no silicon channel, gate metal or fixed charge, and the layer was put at the interface by hand. The potentials have no explicit long-range electrostatics. PET-MAD's energies favour large dipoles more than r²SCAN's do, so it probably exaggerates differences between layers. The slab's free faces can set its gap. The melt's height is fixed by an assumed volume for each oxide, which the added thickness mostly repeats.", "note": "This is one small glass. Its step scatters from glass to glass by 0.6 to 1.2 V, depending on the layer, so only the mean of many is a prediction. A state's shares are as our DFT code divides it among the atoms, and another division would give other shares.", "caution": "Some of these results are doubtful; see the notes after them.", "zero_of_the_shifts": "The blank only adds HfO₂ to HfO₂, which should shift nothing, yet its vacuum step lies 0.26 ± 0.05 V from that of the stack with no layer, for an unknown cause. So the zero of these shifts is unsure by about that much, and those from the blank were mostly more negative than the measured ones.", "threshold_shift_of_all_cells_V": {"mean": -0.807, "standard_error": 0.086, "cells": 125, "mean_from_the_stack_with_no_layer": -0.549}, "r2SCAN": {"vacuum_step_hafnia_less_silica_eV": 0.024, "slab_gap_eV": 3.943, "highest_filled_state_shares": {"O": 0.95, "Si": 0.0, "Hf": 0.05, "Ca": 0.0, "Pr": 0.0}, "lowest_empty_state_shares": {"O": 0.68, "Si": 0.16, "Hf": 0.01, "Ca": 0.1, "Pr": 0.06}, "threshold_shift_V": -1.549, "largest_force_left_eV_per_angstrom": 0.742, "dopants": {"Ca": {"effective_coordination_number": 4.68, "oxygen_bond_angstrom": 2.344, "share_of_its_oxygens_on_Si": 0.62, "share_of_its_oxygens_on_Hf": 0.38}, "Pr": {"effective_coordination_number": 5.42, "oxygen_bond_angstrom": 2.378, "share_of_its_oxygens_on_Si": 0.47, "share_of_its_oxygens_on_Hf": 0.53}}, "Si_O_Si_bridges": 41, "oxygens_on_one_Si": 14, "O_O_bonds": 0}, "structure_from_the_learned_potentials": {"cell_angstrom": [10.5, 10.5, 29.0], "elements": "O Si Si O O O Si O O O O Si O Si Si O Si Si O O O Si Si O O O O O O O O O Si O O O Si Si O O O Si O O O O Si O Si O Si O O O O Si O O Si Si O O Si Si O O Si O Si O O O Hf O O Hf O O Hf O O O Hf Hf Hf O O Hf O O Hf O O Hf O O O Hf O O O O O O Hf Hf O O O O O O O O O O O Hf Hf O O O O O O Hf Hf O O Hf O O Hf Hf Hf O O O O Hf O Hf Hf Hf Ca O Pr Pr Ca Pr O O O O O Ca Pr O O O O Ca", "tags": "110111100111101011111011101101111001010000000011000001100111110010010000122122112221122122111222111111122111211212221221112122122211222221111221111111111111111111", "positions_angstrom": [[1.79, 3.103, 9.744], [1.876, 8.225, 9.362], [0.545, 3.571, 8.775], [2.167, 4.936, 11.888], [9.988, 3.921, 10.016], [8.431, 2.816, 11.837], [4.566, 1.799, 11.504], [4.433, 6.752, 5.188], [5.133, 9.379, 5.684], [8.776, 9.234, 10.364], [4.879, 5.546, 9.439], [2.911, 5.465, 13.307], [3.617, 9.857, 15.834], [8.955, 9.348, 6.824], [4.136, 9.442, 11.121], [5.259, 4.156, 5.244], [9.523, 7.791, 10.614], [7.726, 7.968, 15.142], [2.409, 0.731, 17.844], [5.839, 2.614, 12.097], [4.471, 5.957, 13.279], [8.358, 6.497, 8.078], [2.251, 10.024, 16.683], [4.215, 0.306, 12.048], [3.248, 2.622, 11.811], [4.256, 7.725, 7.625], [8.898, 6.676, 9.576], [2.956, 4.258, 14.382], [6.817, 6.023, 8.002], [3.785, 6.72, 16.343], [9.198, 7.26, 12.058], [8.653, 6.799, 14.478], [5.849, 0.398, 9.361], [9.848, 2.943, 7.8], [9.446, 10.3, 8.038], [4.271, 8.225, 12.109], [4.066, 5.213, 5.622], [1.951, 3.418, 11.363], [5.896, 3.523, 7.654], [5.955, 1.586, 5.729], [10.474, 4.151, 5.511], [6.244, 3.152, 6.108], [1.408, 8.662, 7.861], [2.59, 8.597, 5.621], [10.284, 9.016, 5.899], [8.441, 7.936, 7.398], [7.007, 3.612, 11.55], [9.858, 1.203, 10.259], [6.064, 0.06, 6.342], [7.864, 3.404, 5.922], [1.165, 8.214, 6.328], [2.559, 4.74, 5.174], [1.379, 4.453, 7.677], [7.413, 0.77, 9.5], [0.559, 2.82, 12.048], [1.242, 4.994, 6.126], [0.971, 6.608, 6.157], [2.571, 6.745, 9.269], [9.8, 2.63, 11.018], [8.893, 0.113, 9.528], [5.511, 9.536, 10.198], [6.879, 4.008, 9.966], [9.262, 3.897, 6.586], [3.867, 6.323, 8.415], [2.863, 9.311, 10.087], [5.434, 0.229, 7.842], [4.122, 8.143, 6.027], [0.591, 8.044, 10.306], [6.134, 4.733, 8.715], [9.126, 5.378, 7.228], [7.634, 10.082, 6.185], [3.843, 5.244, 7.221], [3.88, 2.273, 18.42], [5.566, 7.668, 22.009], [5.565, 10.392, 21.816], [7.318, 2.214, 18.31], [9.065, 7.668, 22.008], [7.317, 5.182, 23.77], [0.234, 7.465, 18.419], [3.055, 3.498, 17.119], [9.068, 10.391, 21.816], [0.315, 2.741, 23.82], [9.065, 3.889, 23.397], [9.165, 4.66, 19.662], [8.692, 5.321, 16.304], [3.814, 5.183, 23.771], [9.064, 2.418, 22.008], [3.882, 7.387, 18.304], [3.815, 7.991, 23.823], [7.315, 2.74, 23.826], [9.151, 10.204, 19.69], [3.736, 3.723, 19.836], [7.222, 6.268, 20.194], [9.067, 9.138, 23.399], [0.316, 7.99, 23.822], [0.316, 10.433, 23.773], [7.423, 7.235, 16.552], [2.038, 4.894, 19.793], [8.535, 9.379, 15.216], [5.596, 6.105, 18.19], [0.434, 8.97, 19.819], [7.279, 9.053, 19.979], [5.45, 0.896, 18.161], [0.314, 5.183, 23.771], [2.066, 3.888, 23.397], [7.313, 7.556, 18.598], [3.879, 6.281, 20.122], [0.46, 3.798, 19.398], [7.315, 10.431, 23.773], [3.75, 1.044, 20.168], [8.663, 3.71, 17.695], [9.067, 5.142, 21.813], [7.368, 3.695, 19.903], [2.066, 10.391, 21.816], [5.566, 5.142, 21.814], [5.566, 2.417, 22.01], [7.302, 1.048, 20.087], [5.566, 3.889, 23.397], [7.315, 6.553, 22.297], [3.731, 8.995, 19.736], [8.998, 6.138, 18.314], [0.281, 6.263, 20.171], [2.066, 2.417, 22.008], [6.291, 8.225, 14.372], [3.816, 2.741, 23.823], [3.815, 1.302, 22.299], [5.622, 4.819, 19.729], [7.316, 7.99, 23.824], [2.065, 5.142, 21.814], [2.066, 9.138, 23.398], [5.597, 3.423, 18.064], [5.605, 8.7, 18.05], [0.315, 6.552, 22.296], [5.566, 9.139, 23.399], [0.314, 1.302, 22.298], [2.065, 7.669, 22.006], [3.815, 10.432, 23.774], [0.366, 0.933, 20.216], [2.04, 8.747, 17.752], [2.014, 10.225, 19.717], [9.052, 0.958, 18.126], [7.315, 1.303, 22.299], [3.815, 6.553, 22.296], [5.51, 10.076, 19.716], [5.846, 10.224, 16.244], [9.053, 8.686, 18.243], [6.317, 7.056, 12.317], [9.353, 1.078, 15.929], [9.4, 5.182, 13.108], [5.023, 4.732, 15.957], [0.081, 6.836, 16.453], [10.022, 4.334, 15.157], [4.921, 1.596, 9.933], [7.252, 1.504, 16.3], [1.936, 6.652, 13.926], [3.868, 8.004, 14.482], [1.596, 5.026, 16.095], [2.035, 6.199, 18.282], [7.114, 4.644, 15.425], [7.184, 4.955, 12.377], [0.924, 10.122, 15.757], [0.129, 8.135, 14.668]]}, "structure_after_r2SCAN": {"cell_angstrom": [10.5, 10.5, 29.0], "elements": "O Si Si O O O Si O O O O Si O Si Si O Si Si O O O Si Si O O O O O O O O O Si O O O Si Si O O O Si O O O O Si O Si O Si O O O O Si O O Si Si O O Si Si O O Si O Si O O O Hf O O Hf O O Hf O O O Hf Hf Hf O O Hf O O Hf O O Hf O O O Hf O O O O O O Hf Hf O O O O O O O O O O O Hf Hf O O O O O O Hf Hf O O Hf O O Hf Hf Hf O O O O Hf O Hf Hf Hf Ca O Pr Pr Ca Pr O O O O O Ca Pr O O O O Ca", "tags": "110111100111101011111011101101111001010000000011000001100111110010010000122122112221122122111222111111122111211212221221112122122211222221111221111111111111111111", "positions_angstrom": [[1.777, 3.024, 9.71], [1.824, 8.218, 9.37], [0.545, 3.571, 8.775], [1.728, 4.8, 11.909], [10.015, 3.904, 10.038], [8.424, 2.923, 11.856], [4.484, 1.778, 11.462], [4.433, 6.752, 5.188], [5.133, 9.379, 5.684], [8.707, 9.249, 10.316], [4.862, 5.511, 9.432], [1.866, 5.274, 13.493], [2.157, 9.914, 15.759], [8.955, 9.348, 6.824], [4.03, 9.401, 11.1], [5.259, 4.156, 5.244], [9.457, 7.837, 10.651], [6.431, 8.304, 15.202], [1.025, 0.859, 17.8], [5.858, 2.458, 12.031], [3.315, 5.981, 13.756], [8.358, 6.497, 8.078], [0.819, 10.182, 16.631], [4.043, 0.306, 12.001], [3.276, 2.768, 11.821], [4.256, 7.725, 7.625], [8.9, 6.676, 9.595], [1.858, 4.096, 14.604], [6.817, 6.023, 8.002], [2.36, 6.775, 16.307], [9.197, 7.49, 12.162], [7.298, 7.372, 14.135], [5.774, 0.4, 9.374], [9.848, 2.943, 7.8], [9.446, 10.3, 8.038], [3.983, 8.137, 12.026], [4.066, 5.213, 5.622], [1.844, 3.291, 11.345], [5.896, 3.523, 7.654], [5.955, 1.586, 5.729], [10.474, 4.151, 5.511], [6.244, 3.152, 6.108], [1.408, 8.662, 7.861], [2.59, 8.597, 5.621], [10.284, 9.016, 5.899], [8.441, 7.936, 7.398], [6.944, 3.569, 11.498], [9.75, 1.217, 10.214], [6.064, 0.06, 6.342], [7.864, 3.404, 5.922], [1.165, 8.214, 6.328], [2.559, 4.74, 5.174], [1.379, 4.453, 7.677], [7.339, 0.771, 9.485], [0.554, 2.523, 11.991], [1.242, 4.994, 6.126], [0.971, 6.608, 6.157], [2.568, 6.751, 9.262], [9.764, 2.602, 11.022], [8.819, 0.116, 9.499], [5.412, 9.555, 10.209], [6.887, 3.935, 9.91], [9.262, 3.897, 6.586], [3.867, 6.323, 8.415], [2.781, 9.353, 10.035], [5.434, 0.229, 7.842], [4.122, 8.143, 6.027], [0.532, 8.028, 10.292], [6.134, 4.733, 8.715], [9.126, 5.378, 7.228], [7.634, 10.082, 6.185], [3.843, 5.244, 7.221], [2.419, 2.344, 18.518], [4.132, 7.622, 21.956], [4.131, 10.345, 21.763], [5.843, 2.238, 18.264], [7.632, 7.621, 21.955], [5.884, 5.135, 23.717], [-1.208, 7.521, 18.403], [1.348, 3.796, 17.642], [7.634, 10.345, 21.763], [-1.119, 2.695, 23.767], [7.632, 3.842, 23.344], [7.736, 4.72, 19.655], [7.41, 5.414, 16.234], [2.381, 5.136, 23.718], [7.63, 2.371, 21.955], [2.472, 7.444, 18.284], [2.381, 7.944, 23.77], [5.881, 2.694, 23.773], [7.708, 10.245, 19.652], [2.39, 3.696, 19.995], [5.823, 6.258, 20.125], [7.633, 9.092, 23.346], [-1.118, 7.944, 23.769], [-1.117, 10.386, 23.72], [6.273, 7.329, 16.491], [0.631, 4.842, 19.647], [7.231, 9.703, 15.328], [4.215, 6.164, 18.116], [-0.987, 8.954, 19.825], [5.836, 9.034, 19.948], [4.022, 0.979, 18.155], [-1.119, 5.136, 23.718], [0.632, 3.842, 23.344], [5.91, 7.593, 18.538], [2.476, 6.26, 20.017], [-1.046, 3.797, 19.433], [5.882, 10.384, 23.72], [2.311, 1.026, 20.124], [7.145, 3.791, 17.476], [7.634, 5.095, 21.76], [5.935, 3.7, 19.788], [0.633, 10.344, 21.763], [4.132, 5.096, 21.761], [4.132, 2.371, 21.957], [5.845, 1.029, 20.042], [4.132, 3.842, 23.344], [5.881, 6.507, 22.244], [2.298, 9.002, 19.661], [7.621, 6.17, 18.252], [-1.17, 6.252, 20.115], [0.632, 2.37, 21.955], [4.899, 8.504, 14.678], [2.382, 2.695, 23.77], [2.382, 1.255, 22.246], [4.193, 4.851, 19.698], [5.882, 7.944, 23.771], [0.631, 5.096, 21.761], [0.632, 9.092, 23.345], [4.078, 3.496, 17.991], [4.209, 8.75, 17.98], [-1.119, 6.506, 22.243], [4.133, 9.092, 23.346], [-1.12, 1.256, 22.244], [0.631, 7.622, 21.953], [2.382, 10.386, 23.721], [-1.064, 0.926, 20.131], [0.538, 8.91, 17.682], [0.56, 10.231, 19.655], [7.56, 1.066, 18.114], [5.881, 1.256, 22.246], [2.381, 6.507, 22.243], [4.101, 10.09, 19.665], [4.394, 10.39, 16.168], [7.631, 8.755, 18.238], [5.407, 6.521, 12.985], [7.944, 1.373, 15.948], [8.921, 5.528, 13.134], [3.806, 4.886, 15.999], [-1.352, 6.947, 16.327], [8.798, 4.463, 15.156], [4.802, 1.592, 9.887], [5.734, 1.718, 16.233], [0.681, 6.302, 13.912], [2.656, 8.081, 14.45], [0.355, 5.282, 16.135], [0.583, 6.372, 18.277], [5.818, 5.12, 15.05], [6.875, 4.944, 12.298], [-0.48, 10.425, 15.695], [-1.275, 8.513, 14.614]]}, "notes_on_the_results": {"known_limit": "Where our DFT code holds a lanthanide's 4f shell in the core, it uses pslibrary's PAW files with an added f projector. That projector was set by agreement with VASP, so a repeat in VASP isn't wholly independent. "}, "run_times": ["melt and quench of 2 cells with the learned potential PET-MAD, 64 runs (162 atoms): 2,072 to 5,404 s each on 4 vCPUs (AMD EPYC, Intel Xeon).", "r²SCAN relaxation in our DFT code, 126 runs (162 atoms): 146 to 1,388 s each on 16 vCPUs (AMD EPYC, Intel Xeon).", "HSE06 single point in our DFT code, 4 runs (162 atoms): 453 to 1,267 s each on 16 vCPUs (AMD EPYC, Intel Xeon)."]}